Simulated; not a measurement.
{"formula": "Zr4NiP", "space_group": "P4/mcc", "property": "optical response and colour of a metal", "method": {"name": "r²SCAN", "program": "dft", "known_error": "In our tests on 21 metals, its reflectance near 633 nm missed the measured one by 4 percentage points in the median, but by 19 to 28 in copper, TiN and AuAl₂, and in an earlier test by 38 in VN."}, "notes": ["The spectrum is that of independent particles, without local fields or spin–orbit coupling. The free electrons' damping isn't calculated, but taken as 0.1 eV. The transitions between bands are smeared by 0.1 eV, and their lifetimes, which would smooth peaks and dips, are left out.", "A reflectance is a flat surface's at normal incidence, and the colour is that of its mirror reflection in daylight. They and ε are means over polarisations. The film is free-standing and has that mean ε, and the sunlight is AM1.5G. The sphere is far smaller than the wavelength, and a value for a range is a mean over photon energy.", "The lowest plasmon is taken as the first energy at which ε₁ rises through zero with an ε₂ under 2, or under 5 if that zero is sharp. The strongest peak of energy loss can lie far higher. Over 8 eV ε₁ often grazes zero, so the plasmon can be many eV wide, and another zero could have counted. Its energy hasn't been tested against measurement."], "values": {"unscreened_plasma_energy_of_free_electrons_eV": 2.78, "least_unscreened_plasma_energy_over_polarisations_eV": 2.56, "polarisation_of_plasmon_and_onset": "along c", "lowest_plasmon_eV": 17.75, "interband_onset_eV": null, "reflectance_percent": {"450 nm": 51, "550 nm": 57, "633 nm": 57, "650 nm": 57}, "permittivity_at_633_nm": {"ε1": -1.3, "ε2": 23}, "interband_ε2": {"0.5 eV": 93, "0.75 eV": 64, "1 eV": 48, "1.25 eV": 31, "1.5 eV": 26, "2 eV": 23, "3 eV": 14, "5 eV": 8.7}, "plasmonic_quality_−ε1/ε2_at_633_nm": 0.06, "colour_CIELAB": {"L*": 80, "a*": -1, "b*": 5, "C*": 5}, "sunlight_absorbed_by_an_opaque_piece_percent": 40, "daylight_through_a_10_nm_film_percent": 22, "width_of_hyperbolic_range_eV": 0.0, "absorption_of_a_small_sphere_in_water_um2_per_um3": {"400 to 700 nm": 15, "700 to 1350 nm": 4.8}, "mean_interband_ε2_from_800_to_2500_nm": 49}, "structure": {"cell": {"a": 6.45, "c": 5.35}, "sites": [["Zr", "8m", 0.1589, 0.3384, 0], ["Ni", "2a", 0, 0, 0.25], ["P", "2c", 0.5, 0.5, 0.25]], "relaxed_in": "r²SCAN", "starting_structure": "a calculated one from the Materials Project"}, "ground_state": {"method": "r²SCAN", "program": "dft", "energy_above_hull_meV_per_atom": 84, "magnetic_order": "none"}, "notes_on_the_results": {"notes": ["The free electrons' plasma energy is 2.78 eV (2.6 across c and 3.2 along c). The plasmon is given for light polarised along c, where the crystal conducts best. With the transitions between bands, the lowest plasmon lies at 17.75 eV, where that polarisation's ε₁ rises through zero and ε₂, with the free electrons' part, is 0.38.", "For light polarised along c, the ε₂ of the transitions between bands is already over 1 at 0.3 eV, the lowest energy that is looked at, so no onset is given. A clear window, in which it stays under 1 just above the plasmon, is looked for only where the plasmon lies under 5 eV.", "At 633 nm, by axis, ε is 1.2 + 24i across c and −6.4 + 23i along c. Depending on the polarisation, it reflects 55% across c and 62% along c, a contrast of 6 points by the unrounded values.", "The absorption of a small sphere of it in water has no strong, clear peak between 0.5 and 5 eV, but rises to 60 μm² per μm³ by 5 eV. The sphere's plasmon needs ε₁ near −3.5 and a small ε₂.", "From 1.53 eV to 2.02 eV, ε₁ is negative for one polarisation and positive for another, and that is the widest of several such stretches. But to count as hyperbolic it has to be larger in size than ε₂ in both, and no such range is 0.05 eV wide. Within that stretch it comes nearest at 1.80 eV, where ε is 3.0 + 23i across c and −8.2 + 24i along c."]}, "run_times": {"this_property": ["r²SCAN single point with independent-particle optics (12 atoms, 256 k-points, 115 empty bands): 37 min on 4 vCPUs (AMD EPYC)."]}}